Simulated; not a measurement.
{"formula": "SrZnOTe", "space_group": "Cmc2_1", "property": "spin–orbit splittings at the band edges", "method": {"name": "r²SCAN with spin–orbit coupling", "program": "dft", "known_error": "In our tests on 11 semiconductors with no atom heavier than tellurium, r²SCAN's split-off energies were typically 5% under the measured ones (in Carrier and Wei, arXiv:cond-mat/0403409), while its gaps are usually too narrow, and its spin splittings have had only one test against measurement (Sakano et al., arXiv:1205.3005)."}, "notes": ["The bands, and so the gap, were made self-consistent with spin–orbit coupling, with no atom moved.", "Coordinates of k are in the reciprocal axes of the conventional cell.", "The remaining notes are on the crystal's structure and ground state.", "The gap of an oxide of Zn, Cd, In or tetravalent Sn in r²SCAN is often half the real one.", "With spin–orbit coupling a gap in r²SCAN is usually too narrow, so it needn't be nearer the real one than the gap without."], "caution": "Some of these results are doubtful; see the notes after them.", "values": {"r²SCAN_gap_without_the_coupling_eV": 2.42, "r²SCAN_gap_with_the_coupling_eV": 2.29, "valence_top_at": "near k = (0.01, 0, 0)", "conduction_bottom_at": "near k = (0.01, 0, 0)", "valence_spin_splitting_meV": 9, "valence_spin_splitting_coefficient_α_eV_Å": 0.44, "conduction_spin_splitting_meV": 0, "conduction_spin_splitting_coefficient_α_eV_Å": 0.21}, "structure": {"cell": {"a": 4.29, "b": 13.762, "c": 6.432}, "sites": [["Sr", "4a", 0, 0.1395, 0], ["Zn", "4a", 0, 0.4486, 0.129], ["O", "4a", 0, 0.4419, 0.4362], ["Te", "4a", 0, 0.1567, 0.5026]], "relaxed_in": "r²SCAN", "starting_structure": "a calculated one from the Open Quantum Materials Database"}, "ground_state": {"method": "r²SCAN", "program": "dft", "energy_above_hull_meV_per_atom": 47, "magnetic_order": "none"}, "notes_on_the_results": {"notes": ["Without the coupling, the valence edge at Γ has three levels within 505 meV. With it, the second pair of levels there lies 304 meV lower than the first, and the third 653 meV lower. The closest fit to one threefold level has a split-off energy of 351 meV. That doesn't count as a value, since levels so far apart may be unrelated, and fit by chance.", "Without the coupling, the conduction edge isn't a threefold level that lies clear of the other bands, so it gets no split-off energy.", "Spins at the valence edge: the band's two branches lie 9.0 meV apart. The edge lies 0.010 Å⁻¹ from Γ, where time reversal makes them meet, and 2.2 meV higher than the band there. Near Γ they part by 2αk, with a linear coefficient α of 0.44 eV Å along [1 0 0], 0.09 along [0 1 0], and next to nothing at right angles to both. The spins keep mostly to one axis, along [0 1 0]. Their component along it makes up 97% of their squared length, with each direction of k weighted by its splitting squared. Rashba's pattern makes up 67% of the spins' squared length, with the same weights.", "Spins at the conduction edge: the band's two branches lie within 1 meV of each other. Near Γ they part by 2αk, with a linear coefficient α of 0.21 eV Å along [1 0 0], 0.15 along [0 1 0], and next to nothing at right angles to both. The spins circle round the point at right angles to k, in Rashba's pattern. Their component along any one axis makes up at most 66% of their squared length, with each direction of k weighted by its splitting squared. Rashba's pattern makes up 97% of the spins' squared length, with the same weights.", "The remaining notes are on the crystal's structure and ground state.", "Another structure of this formula, one from OQMD in space group P6_3mc, lies 35 meV per atom below the crystal."]}, "run_times": {"this_property": ["r²SCAN+SOC single point with band energies (8 atoms, 48 k-points, with a search for the band edges over many further k-points): 28 s on 16 vCPUs (AMD EPYC)."]}}